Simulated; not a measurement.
{"step": "HCOOH* + Cl* → HCOO* + HCl*", "face": "W(110)", "about": "Part of a network of reactions for the thermal atomic layer deposition of W on itself. The slab was cut from the crystal at rev-vdW-DF2's lattice (a = 3.172 Å), and is 6.7 Å thick, with its lowest 50% of atoms held. In rev-vdW-DF2's tests of this slab with Cl, CO and an adatom, a finer k-mesh than the energies' moved an energy of adsorption by up to 0.04 eV (2.1%), a wider cell (where the site was the same) by 0.010 eV (0.5%), and more held layers by 0.02 eV (0.8%), where the percentages are of those energies' mean size.", "method": "Plane-wave PAW DFT in our DFT code. rev-vdW-DF2 made the structures and vibrations, from starts that learned potentials proposed, and r²SCAN+rVV10, optB88-vdW and RPBE are single points on those structures. optB88-vdW is close kin to rev-vdW-DF2, so their agreement shows little, and RPBE has no dispersion, so it binds large fragments too weakly. A star marks what is adsorbed. Each fragment is alone in its cell on a clean face, where a film that grows is crowded and rough. Energies are electronic, with no zero-point energy unless they say so. The slab is W64, with its lowest 32 atoms held, in a cell of 1.14 nm² by 22.5 Å, with a dipole correction. Its k-mesh is 3×3 for structures and 3×3 for energies, which are extrapolated from a Gaussian smearing of 0.2 eV. Each energy had a search for lower electronic states. rev-vdW-DF2's also tested for a magnet, and the other methods have spin only where it found one. Wavenumbers are with the slab held still, so by the reduced mass the stretch of a bond to one of its atoms is too low, by up to about half where that atom is much the lighter. Reactants and products are each at their lowest found, and apart, from runs that aren't among those timed here. Atoms count as bonded within 1.22 times the sum of their covalent radii plus 0.1 Å, and hollows of different stacking aren't told apart.", "search": "The learned potential PET-MAD began 18 scans and 40 guesses with the bonds half made, and refined the lowest, which it also tried at 24 other places. Another learned potential climbed from 32 copies of the lowest tops. DFT tried 3 of the lowest paths, and a lower one may exist. Moves between sites and conformers are taken to be faster than the step. One calculator jumped between all these structures, which is the likely cause of any warning on its trajectory's energy.", "known_errors": ["Against 15 barriers of small molecules on Ru, Rh, Ir and NiAl, derived from measurements (three are those of functionals that match molecular beams, one of them RPBE), the mean absolute error was 0.41 eV (46% of the mean size) in rev-vdW-DF2, 0.50 (55%) in r²SCAN+rVV10, 0.35 (39%) in optB88-vdW and 0.16 (18%) in RPBE. On average rev-vdW-DF2 put the 7 from the gas 0.56 eV (77%) too low, the 5 splittings on the surface 0.29 eV (31%) too low and the 3 recombinations 0.28 eV (22%) too high. In rev-vdW-DF2, 29 differences between them of over 0.2 eV (0.87 on average) were 58% off, and 86% had the right sign. So rev-vdW-DF2 missed our pass mark (0.2 eV and 25%, with differences under 50% off and 85% right in sign). RPBE met it. Trends between faces are barely tested. No measured case had a halogen, a precursor or a large ligand, or was on Mo or a silicide.", "A random 162 steps were searched again on PET-MAD alone, about three times as hard and from another seed. In rev-vdW-DF2 its top was over 0.1 eV lower (about 14% of a typical barrier) in 24, and that much higher in 11. Only 10 of the lower ones were converged saddles that lead to the products, and those were at most 0.5 eV lower.", "As a test of the program alone, VASP made r²SCAN+rVV10 single points on the same structures for 1099 steps of smaller fragments without spin. Its barriers differed from our DFT code's by a mean 0.004 eV (0.6% of their mean size), and by at most 0.03."], "outcome": "The top is a saddle that was converged on DFT's forces, with a negative curvature along its mode. DFT relaxations from its two sides gave the structures before and after it. Those could stop at 0.05 eV/Å, so either may be a shelf and no true minimum.", "top_above_the_reactants_eV": {"r²SCAN+rVV10": 1.63, "optB88-vdW": 1.46, "RPBE": 1.35}, "reaction_energy_eV": {"rev-vdW-DF2": 1.28, "r²SCAN+rVV10": 1.4, "optB88-vdW": 1.25, "RPBE": 1.18, "range": "0.22 eV, 17% of their mean size (0.15 eV without RPBE)", "signs": "agree"}, "rates": {"about": "By transition-state theory, at kT/h over the highest in free energy of the top and the two sides, with no tunnelling, diffusion or count of equivalent paths. Where two fragments meet, a constant is per site, and is to be multiplied by both coverages. The adsorbate's atoms vibrate harmonically on a rigid slab, with imaginary modes and those under 50 cm⁻¹ raised to that, which understates the entropy of what is loosely bound.", "°C": [200, 300, 400], "forward": {"rev-vdW-DF2_zero_point_change_to_the_top_eV": -0.12, "rev-vdW-DF2_prefactor_over_the_top_at_300_°C_per_s": "4.8e+13", "log10_rate_constant_per_s": {"rev-vdW-DF2": [-0.9, 1.7, 3.5], "r²SCAN+rVV10": [-2.5, 0.4, 2.4], "optB88-vdW": [-0.6, 1.9, 3.7], "RPBE": [0.6, 2.9, 4.6], "range": [3.1, 2.5, 2.2], "range_without_RPBE": [1.9, 1.5, 1.3]}}, "backward": {"rev-vdW-DF2_zero_point_change_to_the_top_eV": 0.01, "rev-vdW-DF2_prefactor_over_the_top_at_300_°C_per_s": "2.0e+12", "log10_rate_constant_per_s": {"rev-vdW-DF2": [10.0, 10.4, 10.7], "r²SCAN+rVV10": [9.7, 10.2, 10.5], "optB88-vdW": [10.0, 10.4, 10.7], "RPBE": [10.4, 10.8, 11.0], "range": [0.7, 0.6, 0.5], "range_without_RPBE": [0.3, 0.2, 0.2]}}}, "in_rev-vdW-DF2": {"apart": {"HCOOH*": "O to 2 W; C to 1 W; O to 1 W", "Cl*": "Cl to 3 W", "HCl*": "Cl to 1 W", "HCOO*": "O to 2 W (×2); C to 2 W"}, "along_the_path": {"before": {"eV_against_the_top_on_the_structures_mesh": -1.2, "parting_O4–H5_Å": 0.99, "forming_H5–Cl6_Å": 2.41, "bonded": "O to 2 W; C to 3 W; O to 1 W; Cl to 3 W"}, "top": {"eV_against_the_top_on_the_structures_mesh": 0.0, "parting_O4–H5_Å": 2.09, "forming_H5–Cl6_Å": 1.32, "bonded": "O to 2 W; C to 1 W; O to 1 W; Cl to 1 W"}, "after": {"eV_against_the_top_on_the_structures_mesh": -0.14, "parting_O4–H5_Å": 3.87, "forming_H5–Cl6_Å": 1.31, "bonded": "O to 2 W (×2); C to 2 W; Cl to 1 W"}}, "at_the_top": {"bonds_to_the_slab_Å": {"O1–W(s)": [2.15, 2.17], "C2–W(s)": [2.26], "O4–W(s)": [2.08], "Cl6–W(s)": [2.75]}, "own_bonds_Å": {"O1–C2": 1.4, "C2–H3": 1.1, "C2–O4": 1.38, "H5–Cl6": 1.32}, "bader_charge_e": -1.39, "bader_charges_e": {"O1": -1.09, "C2": 0.74, "H3": 0.07, "O4": -1.12, "H5": 0.34, "Cl6": -0.33}, "work_function_eV": {"clean": 5.02, "with_it": 4.58}, "d_band_centre_of_the_bonded_atoms_when_clean_eV": 0.0, "largest_move_of_a_slab_atom_Å": 0.09, "wavenumbers_cm-1": "154i 52 67 120 147 234 369 383 401 483 554 579 829 987 1073 1287 2459 2994", "structure_Å": "O1 0.00 0.00 1.70; C2 0.89 -1.05 1.94; H3 1.45 -0.90 2.87; O4 0.36 -2.32 1.84; H5 -1.52 -2.54 2.74; Cl6 -2.83 -2.68 2.78; W(s) -1.42 0.12 0.07; W(s) 1.39 0.12 0.06; W(s) -0.54 -2.57 -0.03; W(s) -3.25 -2.50 0.07"}}, "run_times": ["a search for a fragment's poses with the learned potential PET-MAD (69 atoms): 514 s on 16 vCPUs (Intel Xeon).", "a search for a step's saddles with the learned potential PET-MAD (70 atoms): 1,740 s on 16 vCPUs (Intel Xeon).", "rev-vdW-DF2 search for a saddle and its ends in our DFT code, with the learned potential PET-MAD choosing the steps, 2 runs (70 atoms): 252 to 3,620 s each on 16 vCPUs (AMD EPYC).", "rev-vdW-DF2 relaxation of a slab in our DFT code (64 atoms): 78 s on 16 vCPUs (Intel Xeon).", "rev-vdW-DF2 single point on a slab in our DFT code, with a search for lower electronic states, 3 runs (64 to 70 atoms): 35 to 423 s each on 16 vCPUs (AMD EPYC).", "r²SCAN+rVV10 single point on a slab in our DFT code, with a search for lower electronic states, 2 runs (64 to 70 atoms): 196 to 210 s each on 16 vCPUs (Intel Xeon).", "optB88-vdW single point on a slab in our DFT code, with a search for lower electronic states, 2 runs (64 to 70 atoms): 75 s each on 16 vCPUs (AMD EPYC).", "RPBE single point on a slab in our DFT code, with a search for lower electronic states, 2 runs (64 to 70 atoms): 36 to 45 s each on 16 vCPUs (AMD EPYC).", "searches for saddles and their ends with a learned potential, and not DFT (70 atoms): 21 s on one shared H100.", "rev-vdW-DF2 force constants of an adsorbate by finite differences in our DFT code (70 atoms): 1,116 s on 16 vCPUs (AMD EPYC)."]}